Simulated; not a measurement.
{"step": "NiO(Me-amd)* → Ni(Me-amd)* + O*", "abbreviations": {"Me-amd": "N,N'-dimethylacetamidinate, C4H9N2"}, "face": "Ni(111)", "about": "Part of a network of reactions for the thermal atomic layer deposition of Ni on itself. The slab was cut from the crystal at rev-vdW-DF2's lattice (a = 3.497 Å), and is 6.1 Å thick, with its lowest 50% of atoms held. It's a magnet in rev-vdW-DF2, with up to 0.7 μB on an atom, and the learned potentials that proposed its structures take no spin. In rev-vdW-DF2's tests of this slab with Cl, CO and an adatom, a finer k-mesh than the energies' moved an energy of adsorption by up to 0.01 eV (0.8%), a wider cell (where the site was the same) by 0.007 eV (0.4%), and more held layers by 0.01 eV (0.6%), where the percentages are of those energies' mean size. r²SCAN+rVV10 makes the clean slab a stronger magnet than rev-vdW-DF2 does (0.81 μB an atom against 0.65), and can stand apart on it: counted from CH₄ and H₂, it puts a C atom 0.48 eV higher, against at most 0.13 on the pure metals without spin.", "method": "Plane-wave PAW DFT in our DFT code. rev-vdW-DF2 made the structures and vibrations, from starts that learned potentials proposed, and r²SCAN+rVV10, optB88-vdW and RPBE are single points on those structures. optB88-vdW is close kin to rev-vdW-DF2, so their agreement shows little, and RPBE has no dispersion, so it binds large fragments too weakly. A star marks what is adsorbed. Each fragment is alone in its cell on a clean face, where a film that grows is crowded and rough. Energies are electronic, with no zero-point energy unless they say so. The slab is Ni64, with its lowest 32 atoms held, in a cell of 0.85 nm² by 25 Å, with a dipole correction. Its k-mesh is 2×2 shifted for structures and 3×3 shifted for energies, which are extrapolated from a Gaussian smearing of 0.2 eV. Each energy had a search for lower electronic states. rev-vdW-DF2's also tested for a magnet, and the other methods have spin only where it found one. Wavenumbers are with the slab held still, so by the reduced mass the stretch of a bond to one of its atoms is too low, by up to about half where that atom is much the lighter. Reactants and products are each at their lowest found, and apart, from runs that aren't among those timed here. Atoms count as bonded within 1.22 times the sum of their covalent radii plus 0.1 Å, and hollows of different stacking aren't told apart.", "search": "The learned potential PET-MAD began 18 scans and 40 guesses with the bonds half made, and refined the lowest, which it also tried at 24 other places. Another learned potential climbed from 32 copies of the lowest tops. DFT tried 2 of the lowest paths, and a lower one may exist. Moves between sites and conformers are taken to be faster than the step. One calculator jumped between all these structures, which is the likely cause of any warning on its trajectory's energy.", "known_errors": ["Against 15 barriers of small molecules on Ru, Rh, Ir and NiAl, derived from measurements (three are those of functionals that match molecular beams, one of them RPBE), the mean absolute error was 0.41 eV (46% of the mean size) in rev-vdW-DF2, 0.50 (55%) in r²SCAN+rVV10, 0.35 (39%) in optB88-vdW and 0.16 (18%) in RPBE. On average rev-vdW-DF2 put the 7 from the gas 0.56 eV (77%) too low, the 5 splittings on the surface 0.29 eV (31%) too low and the 3 recombinations 0.28 eV (22%) too high. In rev-vdW-DF2, 29 differences between them of over 0.2 eV (0.87 on average) were 58% off, and 86% had the right sign. So rev-vdW-DF2 missed our pass mark (0.2 eV and 25%, with differences under 50% off and 85% right in sign). RPBE met it. Trends between faces are barely tested. No measured case had a halogen, a precursor or a large ligand, or was on Mo or a silicide.", "In all 26 whole reactions that were checked against tabulated enthalpies (of metal halides, carbonyls and RuO₄), all four methods put the way from the gaseous precursor to the film too far uphill, by a mean 1.6 to 1.9 eV a molecule (47% to 57% of the mean size). Their spread doesn't show this error, and how it's shared among the steps is unknown.", "A random 162 steps were searched again on PET-MAD alone, about three times as hard and from another seed. In rev-vdW-DF2 its top was over 0.1 eV lower (about 14% of a typical barrier) in 24, and that much higher in 11. Only 10 of the lower ones were converged saddles that lead to the products, and those were at most 0.5 eV lower.", "As a test of the program alone, VASP made r²SCAN+rVV10 single points on the same structures for 1099 steps of smaller fragments without spin. Its barriers differed from our DFT code's by a mean 0.004 eV (0.6% of their mean size), and by at most 0.03."], "outcome": "The top is a saddle that was converged on DFT's forces, with a negative curvature along its mode. DFT relaxations from its two sides gave the structures before and after it. Those could stop at 0.05 eV/Å, so either may be a shelf and no true minimum.", "top_above_the_reactants_eV": {"rev-vdW-DF2": 0.38, "r²SCAN+rVV10": 0.42, "optB88-vdW": 0.33, "RPBE": 0.08, "range": "0.34 eV, 112% of their mean size (0.09 eV without RPBE)"}, "reaction_energy_eV": {"rev-vdW-DF2": 0.26, "r²SCAN+rVV10": 0.29, "optB88-vdW": 0.22, "RPBE": -0.07, "range": "0.36 eV, 171% of their mean size (0.07 eV without RPBE)", "signs": "differ, but only by RPBE's"}, "rates": {"about": "By transition-state theory, at kT/h over the highest in free energy of the top and the two sides, with no tunnelling, diffusion or count of equivalent paths. Where two fragments meet, a constant is per site, and is to be multiplied by both coverages. The adsorbate's atoms vibrate harmonically on a rigid slab, with imaginary modes and those under 50 cm⁻¹ raised to that, which understates the entropy of what is loosely bound.", "°C": [200, 300, 400], "forward": {"rev-vdW-DF2_zero_point_change_to_the_top_eV": 0.02, "rev-vdW-DF2_prefactor_over_the_top_at_300_°C_per_s": "9.3e+12", "log10_rate_constant_per_s": {"rev-vdW-DF2": [8.7, 9.5, 10.0], "r²SCAN+rVV10": [8.3, 9.1, 9.7], "optB88-vdW": [9.3, 9.9, 10.4], "RPBE": [12.0, 12.2, 12.3], "range": [3.7, 3.1, 2.6], "range_without_RPBE": [1.0, 0.8, 0.7]}}, "backward": {"rev-vdW-DF2_zero_point_change_to_the_top_eV": -0.03, "rev-vdW-DF2_prefactor_over_the_top_at_300_°C_per_s": "3.8e+12", "log10_rate_constant_per_s": {"rev-vdW-DF2": [11.5, 11.7, 11.9], "r²SCAN+rVV10": [11.4, 11.6, 11.8], "optB88-vdW": [11.6, 11.8, 12.0], "RPBE": [11.3, 11.5, 11.7], "range": [0.3, 0.3, 0.3], "range_without_RPBE": [0.2, 0.2, 0.2]}}}, "in_rev-vdW-DF2": {"apart": {"NiO(Me-amd)*": "Ni to 3 Ni; C to 1 Ni; N to 2 Ni; O to 3 Ni", "Ni(Me-amd)*": "Ni to 4 Ni; N to 1 Ni (×2)", "O*": "O to 3 Ni"}, "along_the_path": {"before": {"eV_against_the_top_on_the_structures_mesh": -0.25, "parting_Ni1–O17_Å": 1.81, "bonded": "Ni to 3 Ni; N to 1 Ni (×2); O to 2 Ni"}, "top": {"eV_against_the_top_on_the_structures_mesh": 0.0, "parting_Ni1–O17_Å": 2.39, "bonded": "Ni to 3 Ni; N to 1 Ni (×2); O to 3 Ni"}, "after": {"eV_against_the_top_on_the_structures_mesh": -0.13, "parting_Ni1–O17_Å": 3.15, "bonded": "Ni to 4 Ni; N to 1 Ni (×2); O to 3 Ni"}}, "at_the_top": {"bonds_to_the_slab_Å": {"Ni1–Ni(s)": [2.24, 2.41, 2.41], "N6–Ni(s)": [2.04], "N12–Ni(s)": [1.93], "O17–Ni(s)": [1.84, 1.87, 1.96]}, "own_bonds_Å": {"Ni1–N6": 1.95, "C2–N6": 1.49, "N6–C7": 1.4, "C7–C8": 1.51, "C7–N12": 1.31, "N12–C13": 1.47}, "bader_charge_e": -0.96, "bader_charges_e": {"Ni1": 0.35, "C2": 0.29, "N6": -1.01, "C7": 0.93, "C8": 0.02, "N12": -1.08, "C13": 0.31, "O17": -0.92}, "work_function_eV": {"clean": 5.33, "with_it": 3.64}, "d_band_centre_of_the_bonded_atoms_when_clean_eV": -1.46, "moment_of_the_cell_μB": {"clean": 41.45, "with_it": 41.85}, "largest_move_of_a_slab_atom_Å": 0.24, "wavenumbers_cm-1": "83i 56 93 99 132 140 151 184 186 207 209 228 249 268 351 379 400 433 477 520 541 605 783 935 990 1003 1068 1084 1088 1093 1118 1266 1349 1373 1389 1403 1411 1423 1426 1437 1457 1503 2890 2899 2937 2947 2967 2970 2972 3017 3053", "structure_Å": "Ni1 0.00 0.00 1.76; C2 1.26 -2.28 2.96; H3 0.66 -2.95 2.33; H4 2.19 -2.80 3.24; H5 0.68 -2.06 3.87; N6 1.58 -1.07 2.16; C7 2.37 -0.12 2.81; C8 2.25 0.03 4.31; H9 3.04 -0.54 4.83; H10 2.34 1.08 4.60; H11 1.28 -0.34 4.67; N12 3.23 0.60 2.13; C13 4.05 1.57 2.87; H14 3.45 2.45 3.16; H15 4.51 1.13 3.76; H16 4.86 1.93 2.21; O17 -1.44 1.85 1.29; Ni(s) -0.37 -1.57 -0.03; Ni(s) -1.60 0.52 0.03; Ni(s) 0.97 0.64 -0.15; Ni(s) 2.08 -1.52 0.23; Ni(s) 3.38 0.61 0.20; Ni(s) -2.78 2.71 0.15; Ni(s) -0.29 2.74 0.11"}}, "run_times": ["a search for a fragment's poses with the learned potential PET-MAD (81 atoms): 961 s on 16 vCPUs (AMD EPYC).", "a search for a step's saddles with the learned potential PET-MAD (81 atoms): 1,805 s on 16 vCPUs (AMD EPYC).", "rev-vdW-DF2 search for a saddle and its ends in our DFT code, with the learned potential PET-MAD choosing the steps (81 atoms): 2,328 s on 16 vCPUs (Intel Xeon).", "rev-vdW-DF2 relaxation of a slab in our DFT code (64 atoms): 78 s on 16 vCPUs (AMD EPYC).", "rev-vdW-DF2 single point on a slab in our DFT code, with a search for lower electronic states, 3 runs (64 to 81 atoms): 123 to 237 s each on 16 vCPUs (AMD EPYC).", "r²SCAN+rVV10 single point on a slab in our DFT code, with a search for lower electronic states, 2 runs (64 to 81 atoms): 600 to 859 s each on 16 vCPUs (AMD EPYC).", "optB88-vdW single point on a slab in our DFT code, with a search for lower electronic states, 2 runs (64 to 81 atoms): 255 to 463 s each on 16 vCPUs (AMD EPYC, Intel Xeon).", "RPBE single point on a slab in our DFT code, with a search for lower electronic states, 2 runs (64 to 81 atoms): 187 to 190 s each on 16 vCPUs (AMD EPYC, Intel Xeon).", "searches for saddles and their ends with a learned potential, and not DFT (81 atoms): 28 s on one shared H100.", "rev-vdW-DF2 force constants of an adsorbate by finite differences in our DFT code, 3 runs (81 atoms): 717 to 1,491 s each on 16 vCPUs (AMD EPYC, Intel Xeon)."]}